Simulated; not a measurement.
{"formula": "BaSb2Xe5F22", "space_group": "Fmmm", "property": "Seebeck coefficient against doping and temperature", "of": {"carriers": "holes"}, "method": {"name": "Boltzmann equation at a constant relaxation time, on r²SCAN's bands with spin–orbit coupling", "program": "The DFT code and BoltzTraP2 26.3.1", "known_error": "In our only tests with gaps over 1 eV in r²SCAN, on three oxides and TiCoSb, whose gaps reach 2.2 eV, it fell short of all 14 measured coefficients, typically by a third."}, "notes": ["BoltzTraP2 interpolated the bands from 48 k-points that symmetry leaves distinct, and misses further points near the edges by about 1 meV.", "Each mass is that of one parabolic band with as many holes and the same conductivity or Seebeck coefficient.", "While one sign of carrier conducts, the coefficient depends on how the relaxation time changes with energy, and not on its length. The second set of values has scattering in proportion to the density of states, which in doped crystals missed measurements by more, nearly always falling short, and sometimes had the wrong sign.", "The highest power factor is sought among the dopings of 10¹⁷ to 10²¹ per cm³ that give the coefficient the carriers' own sign, and leave the Fermi level within 0.5 eV of the gap.", "Doping only moves the Fermi level in the static crystal's bands, which is crude at 10²¹ per cm³. Phonon drag and polarons are left out, and whether the crystal can be so doped or so heated isn't calculated.", "The remaining notes are on the crystal's structure and ground state.", "The gap of a halide in r²SCAN is typically 25 to 35% too narrow, by our tests."], "caution": "Some of these results are doubtful; see the notes after them.", "values": {"net_doping_per_cm3": [1e+18, 1e+19, 1e+20, 1e+21], "seebeck_coefficient_microvolt_per_K": {"300 K": [682, 483, 284, 69], "600 K": [698, 500, 300, 79], "900 K": [709, 511, 311, 94]}, "seebeck_coefficient_with_scattering_by_density_of_states_microvolt_per_K": {"300 K": [660, 462, 263, 62], "600 K": [693, 494, 295, 79], "900 K": [707, 508, 308, 93]}, "seebeck_coefficient_by_axis_microvolt_per_K": {"a": {"300 K": [677, 478, 278, 63], "600 K": [695, 496, 296, 75], "900 K": [706, 508, 308, 91]}, "b": {"300 K": [688, 489, 289, 75], "600 K": [702, 503, 303, 82], "900 K": [710, 512, 312, 94]}, "c": {"300 K": [640, 441, 243, 48], "600 K": [699, 501, 302, 108], "900 K": [773, 575, 379, 205]}}, "conductivity_over_relaxation_time_1e18_per_ohm_m_s": {"300 K": [0.0029, 0.029, 0.28, 2.0], "600 K": [0.0016, 0.016, 0.16, 1.2], "900 K": [0.0011, 0.011, 0.1, 0.77]}, "conductivity_over_relaxation_time_by_axis_1e18_per_ohm_m_s": {"a": {"300 K": [0.0043, 0.043, 0.41, 2.8], "600 K": [0.0023, 0.023, 0.22, 1.6], "900 K": [0.0015, 0.015, 0.14, 1.0]}, "b": {"300 K": [0.0044, 0.044, 0.43, 3.2], "600 K": [0.0026, 0.026, 0.25, 1.9], "900 K": [0.0017, 0.017, 0.16, 1.2]}, "c": {"300 K": [0.00011, 0.0011, 0.01, 0.051], "600 K": [5e-05, 0.0005, 0.0048, 0.033], "900 K": [3.7e-05, 0.00037, 0.0037, 0.031]}}, "fermi_level_below_the_valence_band_top_eV": {"300 K": [-0.16, -0.1, -0.04, 0.03], "600 K": [-0.37, -0.25, -0.13, 0.01], "900 K": [-0.58, -0.4, -0.22, -0.02]}, "conductivity_mass_in_electron_masses": {"300 K": [9.6, 9.6, 9.9, 14], "600 K": [17, 17, 18, 24], "900 K": [26, 27, 27, 37]}, "seebeck_mass_in_electron_masses": {"300 K": [4.3, 4.3, 4.1, 2.4], "600 K": [2.4, 2.4, 2.4, 1.4], "900 K": [1.8, 1.8, 1.7, 1.1]}, "highest_power_factor_over_relaxation_time_1e10_W_per_m_K2_s": {"300 K": 2.8, "600 K": 1.8, "900 K": 1.3}, "doping_at_that_power_factor_per_cm3": {"300 K": 3e+20, "600 K": 3e+20, "900 K": 3e+20}, "seebeck_coefficient_at_that_power_factor_microvolt_per_K": {"300 K": 195, "600 K": 206, "900 K": 204}, "gap_of_these_bands_eV": 3.32}, "structure": {"cell": {"a": 12.271, "b": 13.779, "c": 13.706}, "sites": [["Ba", "4a", 0, 0, 0], ["Sb", "8d", 0.25, 0, 0.25], ["Xe", "4b", 0, 0, 0.5], ["Xe", "8c", 0, 0.25, 0.25], ["Xe", "8e", 0.25, 0.25, 0], ["F", "8h", 0, 0.3544, 0], ["F", "16m", 0, 0.1787, 0.1215], ["F", "16n", 0.1227, 0, 0.1704], ["F", "16o", 0.1838, 0.1162, 0], ["F", "32p", 0.1857, 0.0971, 0.3284]], "relaxed_in": "r²SCAN", "starting_structure": "a measured one from the Crystallography Open Database"}, "ground_state": {"method": "r²SCAN", "program": "dft", "energy_above_hull_meV_per_atom": 0, "magnetic_order": "none"}, "notes_on_the_results": {"notes": ["The holes are so heavy that they may hop rather than move in bands, which the calculation assumes.", "The bands have a gap of 3.32 eV, against a gap of 3.42 eV without spin–orbit coupling.", "Within 0.3 eV of their top, the valence bands have maxima at Γ (one valley) and at the zone-boundary point k = (0, 1, 0) (one valley, 0.30 eV lower). Here k is in the reciprocal axes of the conventional cell. Valleys with a barrier of under 15 meV between them count as one.", "The values without an axis are for grains of all orientations side by side. It can conduct under 5% as well along c as it does at best, so the coefficient there is of little use."]}, "run_times": {"this_property": ["r²SCAN+SOC single point with band energies, 2 runs (30 atoms, 16 k-points): 40 s (bands at 18 k-points) and 2.0 min (bands at 70 k-points) on 16 vCPUs (Intel Xeon).", "BoltzTraP2, band interpolation and Boltzmann transport (30 atoms, 15 bands, 48 irreducible k-points): 5 s on 4 vCPUs (AMD EPYC).", "BoltzTraP2, band interpolation and search for valleys (30 atoms, 15 bands, 48 irreducible k-points): 2 s on 4 vCPUs (AMD EPYC).", "Together these used 44 vCPU-minutes."]}}